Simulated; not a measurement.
{"formula": "HfTi2", "space_group": "Cmcm", "property": "electric field gradients and quadrupole couplings", "method": {"name": "r²SCAN", "program": "dft", "known_error": "In our tests on 74 crystals, 83 quadrupole couplings of various elements lay typically 10% from the measured ones, and within 25% four times in five, though small ones can be far off."}, "notes": ["The gradients are for atoms at rest. Vzz is the tensor's principal value of largest size. A coupling is the size of eQVzz/h, for the isotope's tabulated quadrupole moment Q (Stone, IAEA, INDC(NDS)-0833, 2021). A site's number counts its element's sites in the structure's order.", "Spin–orbit coupling is left out, which can move the gradients at and beside Hf. In our tests it moved some heavy elements' by next to nothing, and Bi's in Bi₂Se₃ by over half."], "caution": "Some of these results are doubtful; see the notes after them.", "values": {"sites": {"Hf": {"Vzz_1e21_V_per_m2": 11.4, "asymmetry": 0.3, "isotope": "177Hf", "quadrupole_coupling_size_MHz": 932, "highest_NQR_line_MHz": 198}, "Ti1": {"Vzz_1e21_V_per_m2": 2.39, "asymmetry": 0.09, "Vzz_axis": "along c", "isotope": "49Ti", "quadrupole_coupling_size_MHz": 14.3, "highest_NQR_line_MHz": 3.06}, "Ti2": {"Vzz_1e21_V_per_m2": 1.39, "asymmetry": 0.23, "Vzz_axis": "along c", "isotope": "49Ti", "quadrupole_coupling_size_MHz": 8.3, "highest_NQR_line_MHz": 1.77}}}, "structure": {"cell": {"a": 3.054, "b": 15.689, "c": 4.76}, "sites": [["Hf", "4c", 0, 0.0606, 0.25], ["Ti", "4c", 0, 0.3832, 0.25], ["Ti", "4c", 0, 0.7265, 0.25]], "relaxed_in": "r²SCAN", "starting_structure": "a calculated one from the Open Quantum Materials Database"}, "ground_state": {"method": "r²SCAN", "program": "dft", "energy_above_hull_meV_per_atom": 55, "magnetic_order": "none"}, "notes_on_the_results": {"notes": ["At Hf, a coarser mesh of k-points may change the gradient by up to a quarter, or by 0.04 × 10²¹ V/m² where it is small.", "The remaining notes are on the crystal's structure and ground state.", "The crystal lies 55 meV per atom above another structure of this formula, one from OQMD in space group P6/mmm."]}, "run_times": {"this_property": ["r²SCAN single point with electric field gradients (6 atoms, 3,520 k-points): 17 s on 16 vCPUs (AMD EPYC).", "r²SCAN single point with electric field gradients (6 atoms, 1,620 k-points): 62 s on 4 vCPUs (Intel Xeon).", "Together these used 8.7 vCPU-minutes."]}}